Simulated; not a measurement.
{"material": "amorphous SiO₂/largely crystalline HfO₂ with an oxide layer of 75% Sr and 25% Ta", "family": "dipole layers between amorphous silica and largely crystalline hafnia", "design": {"dopant": "Sr", "codopant": "Ta", "share": 25}, "added_cations_1e14_per_cm2": {"Sr": 5.44, "Ta": 1.81}, "method": "Learned potentials made this structure. NEP89 quenched the two films, and PET-MAD relaxed them, and then, with every mass set to 25 u, melted the middle of the stack at 5000 K, held it at 3200 K for 4.5 ps, cooled it to 1400 K in 9 ps and then to 100 K, and relaxed it. r²SCAN at 500 eV (PAW, Γ point, dipole correction) then relaxed it for up to 12 steps, towards 0.12 eV/Å. Atoms tagged 0 stayed where the potentials put them, and those tagged 2 moved as one body. The undoped stacks' and crystalline oxides' values were calculated beforehand in the DFT code, with the same PAW files. A threshold shift is the vacuum step of a blank, which is the same stack with a layer of HfO₂, less this stack's.", "check_against_measurements": "This method missed its check: for six elements, differences between mean shifts were 0.32 V off, where 0.25 was allowed and predicting no change gives 0.44. That supports a large change's direction, and not its size. The other quantities are unchecked. Measured with Sr alone, in other stacks: the most negative of five caps of unknown dose (Kirsch et al., Applied Physics Letters, 2008), whose shifts were 0.25 to 0.6 V in size (Sivasubramani et al., VLSI Symposium 2007).", "limits": "There is no silicon channel, gate metal or fixed charge, and the layer was put at the interface by hand. The potentials have no explicit long-range electrostatics. PET-MAD's energies favour large dipoles more than r²SCAN's do, so it probably exaggerates differences between layers. The slab's free faces can set its gap. The melt's height is fixed by an assumed volume for each oxide, which the added thickness mostly repeats.", "note": "This is one small glass. Its step scatters from glass to glass by 0.6 to 1.2 V, depending on the layer, so only the mean of many is a prediction. A state's shares are as the DFT code divides it among the atoms, and another division would give other shares.", "zero_of_the_shifts": "The blank only adds HfO₂ to HfO₂, which should shift nothing, yet its vacuum step lies 0.26 ± 0.05 V from that of the stack with no layer, for an unknown cause. So the zero of these shifts is unsure by about that much, and those from the blank were mostly more negative than the measured ones.", "threshold_shift_of_all_cells_V": {"mean": -0.908, "standard_error": 0.078, "cells": 128, "mean_from_the_stack_with_no_layer": -0.643}, "r2SCAN": {"vacuum_step_hafnia_less_silica_eV": -1.321, "slab_gap_eV": 3.945, "highest_filled_state_shares": {"O": 0.95, "Si": 0.0, "Hf": 0.04, "Sr": 0.0, "Ta": 0.0}, "lowest_empty_state_shares": {"O": 0.4, "Si": 0.0, "Hf": 0.59, "Sr": 0.0, "Ta": 0.0}, "threshold_shift_V": -0.107, "largest_force_left_eV_per_angstrom": 0.087, "dopants": {"Sr": {"effective_coordination_number": 4.7, "oxygen_bond_angstrom": 2.463, "share_of_its_oxygens_on_Si": 0.56, "share_of_its_oxygens_on_Hf": 0.44}, "Ta": {"effective_coordination_number": 4.21, "oxygen_bond_angstrom": 1.894, "share_of_its_oxygens_on_Si": 0.1, "share_of_its_oxygens_on_Hf": 0.5}}, "Si_O_Si_bridges": 43, "oxygens_on_one_Si": 10, "O_O_bonds": 0}, "structure_from_the_learned_potentials": {"cell_angstrom": [10.5, 10.5, 29.0], "elements": "O Si Si Si O O O Si O O O Si Si O Si O Si Si Si O Si O O Si O O O Si Si O O O O O Si O O Si O O Si O O O O Si O O Si O O O O Si O Si O O O Si Si O O Si O O O O O O O O O O O O O O O Hf O O O Hf O O O Hf O O Hf O Hf O O O O Hf O O O Hf O O Hf O O Hf Hf Hf O O O Hf O Hf O O O O O Hf Hf Hf Hf O O O Hf Hf O O Hf O O O Hf Hf Hf O Hf O O O O Sr O O O O O O Sr O O Ta Sr Ta Sr O Sr O Sr", "tags": "0011110000011011100100011010011000111010011111001101010011111000110111101221211111121212122121112112222112212112212122121212211112221222112122211111111111111111111", "positions_angstrom": [[3.377, 3.662, 5.778], [4.443, 4.417, 6.762], [7.122, 6.544, 8.928], [3.627, 0.976, 12.277], [7.472, 6.891, 12.138], [6.337, 0.464, 9.519], [4.053, 10.207, 8.227], [3.452, 9.07, 7.224], [10.32, 10.194, 5.592], [0.429, 7.787, 6.875], [9.6, 4.135, 7.09], [7.921, 8.668, 16.305], [4.865, 10.188, 9.691], [0.727, 4.237, 5.134], [4.716, 3.667, 12.519], [5.056, 8.799, 10.391], [2.336, 8.843, 13.476], [1.226, 7.245, 8.223], [0.24, 4.218, 8.208], [4.769, 5.868, 16.257], [5.361, 7.169, 6.706], [0.87, 9.965, 8.046], [9.397, 2.346, 5.101], [8.277, 8.113, 11.238], [0.78, 1.175, 9.941], [4.699, 8.564, 6.32], [8.233, 1.864, 10.794], [9.644, 3.925, 5.503], [10.428, 0.563, 8.722], [3.406, 7.77, 14.142], [9.03, 10.456, 9.277], [4.219, 6.012, 6.639], [7.773, 5.666, 7.734], [6.551, 6.678, 5.714], [1.347, 2.302, 10.92], [3.316, 5.81, 10.069], [9.916, 3.653, 9.492], [0.819, 9.331, 6.546], [4.711, 2.036, 12.96], [2.749, 7.837, 8.062], [1.814, 3.294, 5.981], [8.154, 7.524, 9.713], [2.182, 1.772, 12.214], [3.227, 10.239, 13.282], [6.116, 4.655, 12.661], [0.685, 7.504, 11.228], [6.019, 4.172, 6.369], [0.948, 5.666, 8.32], [7.782, 0.362, 10.232], [3.998, 0.637, 10.759], [9.992, 1.498, 7.468], [0.724, 7.839, 9.646], [1.41, 1.772, 5.57], [3.526, 4.295, 9.783], [2.364, 9.515, 6.096], [7.235, 5.285, 6.224], [0.734, 6.002, 11.63], [4.53, 3.621, 10.92], [0.995, 8.92, 14.35], [9.207, 3.168, 10.859], [7.16, 5.346, 11.588], [4.112, 3.984, 8.287], [5.928, 7.349, 8.234], [10.37, 1.303, 5.887], [6.523, 5.561, 10.116], [0.025, 2.83, 11.79], [1.483, 3.366, 7.579], [9.792, 8.221, 11.752], [7.712, 9.646, 11.352], [8.449, 4.403, 11.551], [2.135, 3.433, 10.128], [8.346, 4.826, 5.108], [10.329, 1.634, 18.236], [3.406, 5.445, 22.082], [10.405, 0.194, 22.079], [8.731, 1.61, 20.272], [6.905, 7.972, 21.891], [7.179, 1.47, 18.224], [0.098, 6.935, 18.306], [3.56, 8.178, 19.844], [5.183, 6.802, 20.258], [10.302, 9.494, 18.223], [6.735, 8.254, 15.356], [10.406, 3.971, 23.467], [0.101, 4.397, 17.916], [8.654, 2.677, 23.839], [8.545, 4.117, 19.575], [1.655, 1.308, 22.361], [1.76, 6.974, 16.281], [5.155, 7.93, 23.847], [3.406, 3.97, 23.464], [4.053, 8.924, 16.8], [5.157, 1.307, 22.361], [1.194, 3.17, 15.446], [1.672, 6.883, 20.278], [6.884, 6.547, 18.363], [3.404, 2.718, 21.878], [8.705, 0.333, 18.665], [5.087, 1.631, 20.136], [1.659, 5.117, 23.898], [3.405, 0.192, 22.076], [8.655, 6.563, 22.378], [1.655, 2.677, 23.832], [5.021, 4.176, 20.122], [1.691, 5.583, 18.648], [8.656, 10.374, 23.895], [10.406, 5.447, 22.086], [6.922, 8.109, 19.73], [10.404, 9.227, 23.474], [0.308, 8.537, 16.373], [3.178, 1.628, 18.02], [5.156, 2.676, 23.833], [10.398, 2.722, 21.88], [8.815, 5.743, 18.277], [5.156, 5.116, 23.897], [10.416, 8.232, 19.846], [10.396, 7.974, 21.892], [8.653, 7.931, 23.853], [7.423, 9.259, 17.796], [6.904, 2.72, 21.879], [5.224, 9.244, 19.603], [8.655, 1.31, 22.364], [6.714, 2.893, 19.602], [5.158, 6.559, 22.375], [6.907, 3.969, 23.466], [8.59, 9.382, 20.096], [9.132, 9.674, 15.78], [9.05, 2.25, 15.382], [5.108, 5.42, 18.503], [3.406, 9.225, 23.47], [6.908, 5.445, 22.083], [1.657, 10.372, 23.892], [10.321, 3.03, 19.755], [5.154, 10.372, 23.893], [1.653, 7.931, 23.845], [8.657, 5.118, 23.899], [3.401, 2.873, 19.74], [1.54, 0.478, 18.331], [6.906, 9.225, 23.473], [1.624, 1.603, 20.197], [1.656, 6.56, 22.375], [6.906, 0.192, 22.079], [3.403, 7.97, 21.89], [8.768, 6.872, 20.167], [5.971, 3.748, 17.892], [7.296, 5.935, 15.004], [1.407, 10.254, 16.477], [3.692, 4.371, 13.514], [8.292, 4.632, 16.759], [1.56, 4.151, 20.044], [1.957, 9.376, 19.524], [3.418, 6.852, 18.301], [0.18, 0.837, 14.526], [1.972, 8.333, 11.964], [3.25, 4.331, 18.145], [9.878, 3.751, 15.939], [1.231, 4.618, 13.314], [3.609, 7.356, 16.069], [5.243, 0.247, 17.77], [8.918, 7.352, 16.564], [3.556, 3.385, 15.955], [9.7, 4.949, 14.557], [4.283, 7.102, 11.627]]}, "structure_after_r2SCAN": {"cell_angstrom": [10.5, 10.5, 29.0], "elements": "O Si Si Si O O O Si O O O Si Si O Si O Si Si Si O Si O O Si O O O Si Si O O O O O Si O O Si O O Si O O O O Si O O Si O O O O Si O Si O O O Si Si O O Si O O O O O O O O O O O O O O O Hf O O O Hf O O O Hf O O Hf O Hf O O O O Hf O O O Hf O O Hf O O Hf Hf Hf O O O Hf O Hf O O O O O Hf Hf Hf Hf O O O Hf Hf O O Hf O O O Hf Hf Hf O Hf O O O O Sr O O O O O O Sr O O Ta Sr Ta Sr O Sr O Sr", "tags": "0011110000011011100100011010011000111010011111001101010011111000110111101221211111121212122121112112222112212112212122121212211112221222112122211111111111111111111", "positions_angstrom": [[3.377, 3.662, 5.778], [4.443, 4.417, 6.762], [7.145, 6.572, 8.914], [3.722, 1.071, 12.183], [7.538, 6.937, 12.114], [6.369, 0.512, 9.451], [4.053, 10.207, 8.227], [3.452, 9.07, 7.224], [10.32, 10.194, 5.592], [0.429, 7.787, 6.875], [9.6, 4.135, 7.09], [8.119, 9.098, 16.051], [4.894, 10.257, 9.652], [0.727, 4.237, 5.134], [4.807, 3.739, 12.45], [5.075, 8.894, 10.394], [2.423, 8.947, 13.311], [1.226, 7.245, 8.223], [0.24, 4.218, 8.208], [5.022, 6.284, 16.061], [5.361, 7.169, 6.706], [0.87, 9.965, 8.046], [9.397, 2.346, 5.101], [8.29, 8.182, 11.206], [0.806, 1.175, 9.932], [4.699, 8.564, 6.32], [8.238, 1.888, 10.808], [9.644, 3.925, 5.503], [10.428, 0.563, 8.722], [3.488, 7.865, 13.95], [9.041, 10.472, 9.294], [4.219, 6.012, 6.639], [7.773, 5.666, 7.734], [6.551, 6.678, 5.714], [1.374, 2.313, 10.897], [3.29, 5.834, 10.08], [9.936, 3.625, 9.484], [0.819, 9.331, 6.546], [4.789, 2.12, 12.897], [2.749, 7.837, 8.062], [1.814, 3.294, 5.981], [8.162, 7.577, 9.685], [2.245, 1.822, 12.183], [3.378, 10.275, 13.092], [6.204, 4.686, 12.621], [0.656, 7.577, 11.164], [6.019, 4.172, 6.369], [0.948, 5.666, 8.32], [7.781, 0.399, 10.217], [4.053, 0.786, 10.65], [9.992, 1.498, 7.468], [0.678, 7.899, 9.587], [1.41, 1.772, 5.57], [3.537, 4.328, 9.77], [2.364, 9.515, 6.096], [7.235, 5.285, 6.224], [0.584, 6.064, 11.5], [4.593, 3.677, 10.861], [1.125, 9.152, 14.216], [9.232, 3.173, 10.86], [7.239, 5.389, 11.567], [4.112, 3.984, 8.287], [5.928, 7.349, 8.234], [10.37, 1.303, 5.887], [6.565, 5.604, 10.116], [0.055, 2.823, 11.788], [1.483, 3.366, 7.579], [9.802, 8.352, 11.705], [7.674, 9.688, 11.328], [8.517, 4.44, 11.523], [2.151, 3.467, 10.135], [8.346, 4.826, 5.108], [10.523, 2.16, 17.962], [3.614, 5.996, 21.836], [10.612, 0.745, 21.833], [8.944, 2.118, 20.015], [7.112, 8.524, 21.646], [7.354, 1.944, 17.983], [0.289, 7.467, 18.075], [3.774, 8.711, 19.606], [5.396, 7.343, 20.024], [10.499, 10.016, 18.01], [6.95, 8.662, 15.096], [10.613, 4.522, 23.221], [0.31, 4.9, 17.724], [8.862, 3.228, 23.593], [8.745, 4.617, 19.367], [1.863, 1.859, 22.115], [1.958, 7.322, 16.192], [5.362, 8.481, 23.601], [3.614, 4.521, 23.218], [4.256, 9.375, 16.416], [5.365, 1.858, 22.115], [1.36, 3.51, 15.33], [1.883, 7.422, 20.026], [7.097, 7.031, 18.137], [3.612, 3.27, 21.632], [8.901, 0.845, 18.408], [5.287, 2.142, 19.909], [1.867, 5.669, 23.652], [3.613, 0.743, 21.83], [8.863, 7.114, 22.133], [1.862, 3.228, 23.586], [5.252, 4.693, 19.914], [1.898, 6.11, 18.41], [8.863, 10.925, 23.649], [10.614, 5.998, 21.84], [7.118, 8.63, 19.473], [10.612, 9.778, 23.228], [0.49, 8.913, 16.225], [3.398, 2.115, 17.771], [5.363, 3.227, 23.587], [10.606, 3.274, 21.634], [9.017, 6.222, 18.063], [5.364, 5.668, 23.651], [10.599, 8.758, 19.614], [10.604, 8.525, 21.646], [8.86, 8.482, 23.608], [7.63, 9.726, 17.529], [7.112, 3.272, 21.633], [5.424, 9.762, 19.276], [8.862, 1.861, 22.118], [6.924, 3.375, 19.368], [5.365, 7.11, 22.129], [7.114, 4.52, 23.221], [8.766, 9.906, 19.851], [9.35, 10.07, 15.545], [9.219, 2.58, 15.246], [5.332, 5.911, 18.299], [3.613, 9.777, 23.224], [7.115, 5.997, 21.838], [1.864, 10.924, 23.646], [10.547, 3.543, 19.513], [5.362, 10.923, 23.647], [1.86, 8.482, 23.6], [8.865, 5.67, 23.653], [3.618, 3.38, 19.506], [1.739, 0.988, 18.051], [7.113, 9.776, 23.227], [1.817, 2.128, 19.933], [1.863, 7.111, 22.129], [7.114, 0.743, 21.833], [3.611, 8.521, 21.644], [8.974, 7.396, 19.924], [6.137, 4.206, 17.672], [7.49, 6.325, 14.846], [1.607, 10.662, 16.246], [3.784, 4.5, 13.396], [8.487, 5.039, 16.598], [1.769, 4.685, 19.822], [2.195, 9.903, 19.239], [3.676, 7.366, 18.072], [0.354, 1.169, 14.342], [1.982, 8.357, 11.852], [3.459, 4.846, 17.951], [10.043, 4.086, 15.798], [1.36, 4.753, 13.116], [3.808, 7.727, 15.904], [5.45, 0.717, 17.395], [9.096, 7.769, 16.347], [3.753, 3.815, 15.833], [9.876, 5.231, 14.377], [4.368, 7.138, 11.564]]}, "run_times": ["melt and quench of 2 cells with the learned potential PET-MAD, 64 runs (163 atoms): 2,571 to 5,003 s each on 4 vCPUs (AMD EPYC, Intel Xeon).", "r²SCAN relaxation, 128 runs (163 atoms): 130 to 856 s each on 16 vCPUs (AMD EPYC, Intel Xeon).", "HSE06 single point, 4 runs (163 atoms): 419 to 709 s each on 16 vCPUs (AMD EPYC, Intel Xeon)."]}